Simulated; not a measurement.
{"formula": "ScNi4As2", "space_group": "P4_2/mnm", "property": "relaxed structure and formation energy", "method": {"name": "r²SCAN", "program": "dft", "known_error": "On compounds other than oxides and halides in our tests, it missed measured formation enthalpies by 0.06 eV per atom and volumes by 1.6% on average. Its competing phases and elements may have used any of our builds. Put on one zero, their energies agreed within 0.13 meV per atom in nine of ten, but about one magnetic run in fifty ended in another state."}, "notes": ["A learned potential took the relaxation's first steps, and DFT finished it. No distortion of lower symmetry was looked for, except any that an order of spins or orbitals brings, so the crystal may be unstable against one.", "The hull is built from a list of measured and predicted phases of these elements, in the same method. Most of those were relaxed by a learned potential and then loosely by DFT, which in a few left the potential's cell as it was.", "In our tests the cohesive energies of 22 transition metals missed by 0.4 eV per atom on average, and a compound carries its elements' errors in proportion.", "The states at the Fermi level are averaged over about 0.1 eV.", "The formation energy is relative to hcp Sc (ferromagnetic in r²SCAN, unlike the real metal; the moments lower that metal by about 40 meV per Sc atom), ferromagnetic fcc Ni and black As (not its usual form).", "Our list of phases has no other structure of this formula, so none was compared."], "structure": {"cell": {"a": 7.046, "c": 3.71}, "sites": [["Sc", "2a", 0, 0, 0], ["Ni", "8i", 0.1551, 0.589, 0], ["As", "4f", 0.2827, 0.2827, 0]], "relaxed_in": "r²SCAN", "before_relaxation": {"source": "a calculated one from the Materials Project", "space_group": "P4_2/mnm", "cell": {"a": 7.049, "c": 3.713}, "sites": [["Sc", "2a", 0, 0, 0], ["Ni", "8i", 0.1548, 0.5894, 0], ["As", "4f", 0.2825, 0.2825, 0]]}}, "values": {"formation_energy_eV_per_atom": -0.608, "energy_above_hull_meV_per_atom": 0, "cohesive_energy_eV_per_atom": 4.66, "band_gap_eV": 0.0, "states_at_fermi_level_per_eV_per_atom": 0.63, "unenhanced_sommerfeld_coefficient_mJ_per_K2_per_mol_of_atoms": 1.47, "density_g_per_cm3": 7.75, "volume_Å3_per_atom": 13.16, "magnetic_order": "none", "dimensions_of_bonding": 3, "is_polar": false, "nearest_neighbours_Å": {"Ni–As": 2.34, "Sc–As": 2.82}, "neighbours": {"Sc": "6 As (2 at 2.82 and 4 at 2.85 Å) and 12 Ni (4 at 3.10 and 8 at 3.12 Å) [ScAs₆ octahedron, angles 81 to 99°]", "Ni": "3 As at 2.34 Å, 6 Ni (1 at 2.52, 1 at 2.55 and 4 at 2.57 Å) and 3 Sc (1 at 3.10 and 2 at 3.12 Å)", "As": "6 Ni at 2.34 Å and 3 Sc (1 at 2.82 and 2 at 2.85 Å)"}, "shortest_distances_of_other_pairs_Å": {"Sc–Sc": 3.71}, "lowest_mixture_of_other_formulas": [{"formula": "Sc2Ni12As7", "space_group": "P-6", "share_of_atoms": 0.6, "formation_energy_eV_per_atom": -0.513, "structure_is_by_analogy": true}, {"formula": "ScNiAs", "space_group": "Pnma", "share_of_atoms": 0.257, "formation_energy_eV_per_atom": -1.09, "structure_is_by_analogy": true}, {"formula": "Ni", "share_of_atoms": 0.143}], "energy_above_that_mixture_meV_per_atom": -19}, "notes_on_the_results": {"notes": ["Through its 6 As, Sc shares edges with 2 Sc and 12 Ni, and corners with 8 Sc (Sc–As–Sc 139°) and 12 Ni. Through its 3 As, Ni shares edges with 3 Sc and 1 Ni, and corners with 3 Sc and 13 Ni (Ni–As–Ni 67 to 148°).", "The relaxed crystal is itself among the listed phases, one from the Materials Project, and the Materials Project or the COD lists a sample in its space group.", "No lower state came from starting with parallel or opposed spins."]}, "run_times": {"relaxation_and_ground_state": ["r²SCAN single point, 12 runs (14 atoms): from 7 s (180 k-points, light settings) to 68 s (180 k-points, spin-polarised, light settings) on 4 vCPUs (AMD EPYC), summing to 5.1 min.", "r²SCAN single point (28 atoms, 96 k-points, spin-polarised, light settings): 26 s on 16 vCPUs (AMD EPYC).", "r²SCAN relaxation (14 atoms, 192 k-points, 6 steps): 13 s on 16 vCPUs (AMD EPYC).", "r²SCAN single point with band energies (14 atoms, 224 k-points, bands at 138 k-points): 16 s on 16 vCPUs (AMD EPYC).", "Together these used 35 vCPU-minutes."]}}